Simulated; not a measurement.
{"series": "adsorption of a growth species, as the face changes (reaction: GaCH₃(g) → GaCH₃*; crystal: InP; cover: none)", "what_changes": "the face", "about": "These values are gathered from the members' own records, and the series may have further members that aren't given here. A pair of members is compared in the methods that have both. The methods disagree on it if two put it in opposite orders, each by more than any stated margin, and it's otherwise too close to tell if one is within that margin. Signs are counted likewise. A percentage is null where the mean size is within the margin. Agreement between methods doesn't show that they're right.", "quantities": [{"quantity": "the adsorption energy, in eV", "methods_and_checks": ["Plane-wave PAW DFT on slabs in the DFT code, with no zero-point terms. A learned potential proposed the structures, r²SCAN+rVV10 converged them, and any other method is a single point on those. This sort of step hasn't been checked against measurements. Where 17 of our saddles' energies from the gas were set against experiments, mostly for small molecules on silicon and metals, r²SCAN+rVV10 was off by 0.38 eV on average (70% of their mean size), and too low in 16. On the same structures the error was 0.30 eV (55%) in rev-vdW-DF2, 0.28 eV (51%) in RPBE. RPBE has no dispersion term, so can put a state that dispersion binds, as it does a large adsorbed molecule, far too high. The methods' agreement is therefore also counted without it."], "members": [{"member": "(001)-2×4 with mixed dimers", "note": "Its own record lists a doubt. It opens a bond of the surface's as it binds.", "r²SCAN+rVV10": -1.92, "HSE06-D3(BJ)": -1.92, "rev-vdW-DF2": -1.48, "RPBE": -1.14, "ωB97M-V": -1.72}, {"member": "(110)", "r²SCAN+rVV10": -1.9, "HSE06-D3(BJ)": -1.9, "rev-vdW-DF2": -1.63, "RPBE": -1.16, "ωB97M-V": -1.53}, {"member": "(111)A-2×2", "r²SCAN+rVV10": -2.3, "HSE06-D3(BJ)": -2.32, "rev-vdW-DF2": -1.96, "RPBE": -1.48}], "agreement": {"margin": 0.03, "all methods but RPBE": {"on_each_member's_sign": {"agree": 3, "disagree": 0}, "on_each_pair's_order": {"agree": 2, "disagree": 1}}, "all methods": {"on_each_member's_sign": {"agree": 3, "disagree": 0}, "on_each_pair's_order": {"agree": 2, "disagree": 1}}, "HSE06-D3(BJ) against r²SCAN+rVV10": {"on_each_member's_sign": {"agree": 3, "disagree": 0}, "on_each_pair's_order": {"agree": 2, "disagree": 0, "too_close_to_tell": 1}, "mean_difference": -0.00667, "mean_absolute_difference_as_percent_of_the_mean_size": 0.3, "mean_absolute_difference_in_changes_between_members_as_percent_of_their_mean_size": 5.0}, "rev-vdW-DF2 against r²SCAN+rVV10": {"on_each_member's_sign": {"agree": 3, "disagree": 0}, "on_each_pair's_order": {"agree": 2, "disagree": 0, "too_close_to_tell": 1}, "mean_difference": 0.35, "mean_absolute_difference_as_percent_of_the_mean_size": 17.2, "mean_absolute_difference_in_changes_between_members_as_percent_of_their_mean_size": 42.5}, "ωB97M-V against r²SCAN+rVV10": {"on_each_member's_sign": {"agree": 2, "disagree": 0}, "on_each_pair's_order": {"agree": 0, "disagree": 0, "too_close_to_tell": 1}, "mean_difference": 0.285, "mean_absolute_difference_as_percent_of_the_mean_size": 14.9, "mean_absolute_difference_in_changes_between_members_as_percent_of_their_mean_size": null}, "RPBE against r²SCAN+rVV10": {"on_each_member's_sign": {"agree": 3, "disagree": 0}, "on_each_pair's_order": {"agree": 2, "disagree": 0, "too_close_to_tell": 1}, "mean_difference": 0.78, "mean_absolute_difference_as_percent_of_the_mean_size": 38.2, "mean_absolute_difference_in_changes_between_members_as_percent_of_their_mean_size": 20.0}}}]}